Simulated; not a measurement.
{"formula": "AgAu4Sn", "space_group": "C2/m", "property": "optical response and colour of a metal", "method": {"name": "r²SCAN", "program": "dft", "known_error": "In our tests on 21 metals, its reflectance near 633 nm missed the measured one by 4 percentage points in the median, but by 19 to 28 in copper, TiN and AuAl₂, and in an earlier test by 38 in VN."}, "notes": ["The spectrum is that of independent particles, without local fields or spin–orbit coupling. The free electrons' damping isn't calculated, but taken as 0.1 eV. The transitions between bands are smeared by 0.1 eV, and their lifetimes, which would smooth peaks and dips, are left out.", "A reflectance is a flat surface's at normal incidence, and the colour is that of its mirror reflection in daylight. They and ε are means over polarisations. The film is free-standing and has that mean ε, and the sunlight is AM1.5G. The sphere is far smaller than the wavelength, and a value for a range is a mean over photon energy.", "r²SCAN puts the filled d bands of Au too high, so any transitions from them begin too low, in a true metal by some tenths of an eV.", "The lowest plasmon is taken as the first energy at which ε₁ rises through zero with an ε₂ under 2, or under 5 if that zero is sharp."], "values": {"unscreened_plasma_energy_of_free_electrons_eV": 7.17, "least_unscreened_plasma_energy_over_polarisations_eV": 6.81, "polarisation_of_plasmon_and_onset": "none, as they are those of the mean ε", "lowest_plasmon_eV": null, "interband_onset_eV": null, "reflectance_percent": {"450 nm": 66, "550 nm": 76, "633 nm": 78, "650 nm": 79}, "permittivity_at_633_nm": {"ε1": -19, "ε2": 14}, "interband_ε2": {"0.5 eV": 77, "0.75 eV": 68, "1 eV": 44, "1.25 eV": 32, "1.5 eV": 21, "2 eV": 12, "3 eV": 6.6, "5 eV": 5.0}, "plasmonic_quality_−ε1/ε2_at_633_nm": 1.4, "colour_CIELAB": {"L*": 90, "a*": -1, "b*": 8, "C*": 8}, "sunlight_absorbed_by_an_opaque_piece_percent": 22, "daylight_through_a_10_nm_film_percent": 30, "width_of_hyperbolic_range_eV": 0.0, "absorption_of_a_small_sphere_in_water_um2_per_um3": {"400 to 700 nm": 21, "700 to 1350 nm": 2.3}, "mean_interband_ε2_from_800_to_2500_nm": 48}, "structure": {"cell": {"a": 9.446, "b": 4.046, "c": 6.123, "beta": 108.97}, "sites": [["Ag", "2a", 0, 0, 0], ["Au", "4i", 0.3353, 0, 0.1601], ["Au", "4i", 0.332, 0, 0.6753], ["Sn", "2c", 0, 0, 0.5]], "relaxed_in": "r²SCAN", "starting_structure": "a calculated one from the Alexandria database"}, "ground_state": {"method": "r²SCAN", "program": "dft", "energy_above_hull_meV_per_atom": 61, "magnetic_order": "none"}, "notes_on_the_results": {"notes": ["The free electrons' plasma energy is 7.17 eV (7.4 at 40° from c, 7.3 along b and 6.8 at 21° from a). The mean ε₁ first rises through zero at 9.31 eV, but with an ε₂ of 2.6 that is too damped to count as a plasmon. With such a loss a zero counts only if its width is under a fifth of its energy, and this one's width is more than that energy. The mean ε has no plasmon up to 22 eV.", "The mean ε₂ of the transitions between bands is already over 1 at 0.3 eV, the lowest energy that is looked at, so no onset is given.", "At 633 nm, depending on the polarisation, the reflectance runs from 74 to 83%, a contrast of 8 points by the unrounded values.", "The absorption of a small sphere of it in water has no strong, clear peak between 0.5 and 5 eV, but rises to 83 μm² per μm³ by 5 eV. The sphere's plasmon needs ε₁ near −3.5 and a small ε₂.", "The remaining notes are on the crystal's structure and ground state.", "Another structure of this formula, one from Alexandria in space group C2/m too but with its atoms arranged differently, lies 7 meV per atom below the crystal."]}, "run_times": {"this_property": ["r²SCAN single point with independent-particle optics (6 atoms, 525 k-points, 89 bands, k·p interpolation between the k-points): 93 s on 4 vCPUs (Intel Xeon)."]}}